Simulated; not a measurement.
{"material": "amorphous Si₅₁Al₄₉ oxynitride with 8% N", "family": "silicate, aluminate and oxynitride glasses", "design": {"Al": 49, "Mg": 0, "Sr": 0, "La": 0, "Y": 0, "Sc": 0, "Ta": 0, "Ti": 0, "nitrogen": 8}, "nominal_atomic_percent": {"Si": 18.98, "Al": 18.23, "O": 57.77, "N": 5.02}, "method": "A learned potential (a NEP fitted to r²SCAN) cooled 16 melts of about 400 atoms from 3734 K at 7 K/ps in LAMMPS. Anions were kept from pairing in the melts, and any percentage of N in the name is of the anions. The densities and neighbours are the potential's, at 300 K, over the 16 that stayed amorphous. The mean coordination counts the anions around a cation, which lie within 2.4 Å of Al and 2.1 Å of Si, or 0.1 Å more for nitrogen. The neighbours are counted in the same way. The rest are means over small cells, which the potential quenched faster. r²SCAN in the DFT code relaxed the atoms without spin, in a cell whose volume the potential had set, and HSE06 was run on the result. A gap lies between a cell's highest filled and lowest empty levels at Γ, so tail and defect states count. The formation energy is from the elements' crystals and O₂ and N₂ molecules, with no correction. The quench is many orders of magnitude faster than any real melt's, and the glass has no hydrogen or pores, so a deposited film may be denser or lighter. This composition may crystallise, unmix or lose nitrogen when it is really melted.", "check_against_measurements": {"summary": "This method's density was compared with 56 measurements on bulk silicate, aluminate and oxynitride glasses, of which 23 were new after the potential's last refit. It was 4% low on average and 11% low at worst, in the only glass with Ta, and a change between two glasses was off by 3.7% (root mean square). Only one glass had Ti, and every one with nitrogen also had Mg, Sr, Sc, Y or La. The number density is the same quantity over the known mean mass, so it has the same errors. No deposited film was compared, and nor was any gap, formation energy or coordination number.", "properties": {"density": {"bar": "met", "least_change_taken_as_resolved": "8%"}, "number density": {"bar": "met", "least_change_taken_as_resolved": "8%"}}}, "density_g_per_cm3": {"mean": 2.592, "standard_error": 0.012}, "atoms_per_nm3": {"mean": 77.288, "standard_error": 0.373}, "mean_coordination": {"mean": 4.149, "standard_error": 0.007}, "formation_energy_ev_per_atom": {"mean": -2.809, "standard_error": 0.007}, "r2scan_gap_ev": {"mean": 3.885, "standard_error": 0.197}, "hse06_gap_ev": {"mean": 4.85, "standard_error": 0.198}, "each_glass_density_g_per_cm3": [2.638, 2.553, 2.493, 2.568, 2.645, 2.633, 2.646, 2.554, 2.629, 2.645, 2.594, 2.602, 2.618, 2.566, 2.497, 2.588], "neighbours": {"Al": {"O": {"number": 3.97, "distance_angstrom": 1.818}, "N": {"number": 0.33, "distance_angstrom": 1.889}}, "Si": {"O": {"number": 3.49, "distance_angstrom": 1.635}, "N": {"number": 0.515, "distance_angstrom": 1.718}}}, "small_cells": {"asked": 6, "relaxed": 6, "with_hse06": 6, "whose_relaxation_ended_early": 0, "with_crystalline_order": 0}, "run_times": ["a learned potential's quench at 7 K/ps in LAMMPS, 4 melts to a run, 4 runs (398 to 403 atoms): 4,338 to 4,440 s each on 4 vCPUs (AMD EPYC).", "a learned potential's quench of 6 small cells in LAMMPS (78 atoms): 252 s on 4 vCPUs (AMD EPYC).", "r²SCAN relaxation, 6 runs (78 to 83 atoms): 14 to 49 s each on 16 vCPUs (AMD EPYC, Intel Xeon).", "r²SCAN single point, 6 runs (78 to 83 atoms): 5 to 19 s each on 16 vCPUs (AMD EPYC, Intel Xeon).", "HSE06 single point, 6 runs (78 to 83 atoms): 11 to 47 s each on 16 vCPUs (AMD EPYC, Intel Xeon)."]}